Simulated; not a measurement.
{"formula": "LaSbS2Br2", "space_group": "P2_1/c", "property": "relaxed structure and ground state", "method": {"name": "LAK", "program": "VASP 6.6.1", "in_general": "The crystal is relaxed with density functional theory in VASP, a plane-wave PAW code, using LAK, a meta-GGA functional, with spin. DFT starts from a learned potential's guess (PET-MAD or PET-OMat) where that lies near the starting structure, and from the starting structure too where the guess goes far. A few collinear magnetic orders are tried wherever a moment survives, and the relaxation keeps the starting symmetry unless such an order lowers it. All this is at 0 K, for perfectly ordered crystals, without zero-point energy, spin–orbit coupling, a Hubbard U or long-range dispersion forces. VASP gives the energies, forces and stresses, and our own optimiser moves the atoms and the cell, with the stress corrected for the finite cutoff."}, "structure": {"cell": {"a": 8.899, "b": 9.419, "c": 18.045, "beta": 103.95}, "sites": [["La", "4e", 0.1139, 0.1446, 0.2377], ["La", "4e", 0.3772, 0.641, 0.2554], ["Sb", "4e", 0.2259, 0.6579, 0.9441], ["Sb", "4e", 0.2267, 0.0379, 0.9479], ["S", "4e", 0.0261, 0.6542, 0.444], ["S", "4e", 0.1622, 0.6567, 0.8051], ["S", "4e", 0.1626, 0.054, 0.809], ["S", "4e", 0.4227, 0.6528, 0.4463], ["Br", "4e", 0.0587, 0.6381, 0.1303], ["Br", "4e", 0.339, 0.549, 0.6624], ["Br", "4e", 0.3428, 0.1659, 0.6672], ["Br", "4e", 0.4233, 0.1394, 0.3646]], "relaxed_in": "LAK", "starting_structure": "a measured one from the Crystallography Open Database", "before_relaxation": {"space_group": "P2_1/c", "cell": {"a": 8.785, "b": 9.236, "c": 17.372, "beta": 104.09}, "sites": [["La", "4e", 0.1139, 0.1351, 0.2366], ["La", "4e", 0.3776, 0.6301, 0.2555], ["Sb", "4e", 0.2269, 0.6602, 0.946], ["Sb", "4e", 0.2304, 0.0446, 0.9536], ["S", "4e", 0.027, 0.6493, 0.4481], ["S", "4e", 0.1606, 0.666, 0.804], ["S", "4e", 0.1632, 0.0655, 0.8117], ["S", "4e", 0.4266, 0.6484, 0.448], ["Br", "4e", 0.0549, 0.6247, 0.1274], ["Br", "4e", 0.3385, 0.5607, 0.6593], ["Br", "4e", 0.3421, 0.1756, 0.6652], ["Br", "4e", 0.4224, 0.1276, 0.3679]]}}, "values": {"volume_Å3_per_atom": 30.58, "density_g_per_cm3": 4.39, "formation_energy_eV_per_atom": -1.524, "band_gap_eV": 2.7, "least_direct_gap_eV": 2.74, "magnetic_order": "none"}, "measured": ["Measured at an unlisted temperature: a = 8.785 Å, b = 9.236 Å, c = 17.372 Å and β = 104.09° (Gout et al., Journal of Solid State Chemistry 158, 218, 2001; COD 1526152). The relaxed volume is 7.4% larger. In the measured cell, the relaxed fractional coordinates put every atom within 0.14 Å of its measured place."], "notes_on_the_results": {"notes": ["Relaxed LaSbS₂Br₂: space group P2_1/c, 48 atoms in the primitive cell, 30.58 Å³ per atom, 4.39 g/cm³", "Neighbours: La1 has 5 S at 3.04 to 3.21 Å and 4 Br (2 at 3.13, 1 at 3.19 and 1 at 3.24 Å). La2 has 3 S (1 at 2.97, 1 at 2.99 and 1 at 3.37 Å) and 6 Br at 3.11 to 3.34 Å [LaS₃Br₆ tricapped trigonal prism]. Sb1 and Sb2 have 3 S at 2.43 to 2.53 Å [SbS₃ trigonal pyramid]. S1 and S4 have 2 Sb at 2.49 to 2.53 Å (91° apart) and 1 La at 3.21 to 3.37 Å. S2 and S3 have 1 Sb at 2.43 to 2.44 Å and 3 La at 2.97 to 3.10 Å. Br1 and Br4 have 2 La at 3.11 to 3.17 Å (89 to 92° apart). Br2 has 3 La (1 at 3.16, 1 at 3.24 and 1 at 3.34 Å). Br3 has 3 La (1 at 3.13, 1 at 3.19 and 1 at 3.28 Å). The shortest Sb–Sb distance is 3.58 Å.", "The strongest bonds, judged by their lengths, form layers, and the shortest contact between those is Sb–S at 3.42 Å.", "Formation energy: −1.524 eV per atom, from double hcp La (space group P6_3/mmc, antiferromagnetic in LAK, unlike the real metal), rhombohedral Sb (space group R-3m), orthorhombic S₈ (space group Fddd) and solid Br₂ (space group Cmce).", "Magnetism: no moments survive from a start with parallel spins.", "Band gap (LAK): 2.70 eV, indirect, from a point near k = (0.5, 0.25, 0) to a point near k = (0.19, 0.04, −0.47). At their nearest, the two edges' k-points lie 0.29 Å⁻¹ apart. The least direct gap is 2.74 eV, at a point near k = (0.23, 0, −0.56). Here k is in the reciprocal axes of the conventional cell."]}, "run_times": {"this_calculation": ["The learned potential PET-MAD, first guess at the structure, which DFT may not use (48 atoms): 16 s on 4 vCPUs (AMD EPYC).", "VASP, LAK single point (48 atoms, 4 k-points, spin-polarised, light settings): 34 min on 16 vCPUs (AMD EPYC).", "The learned potential PET-OMat, finite-difference Hessian to precondition DFT's relaxation, 2 runs (48 atoms): 13 to 17 s each on 4 vCPUs.", "VASP, LAK relaxation (48 atoms, 4 k-points, 10 steps): 2.8 h on 16 vCPUs (AMD EPYC).", "VASP, LAK relaxation (48 atoms, 16 k-points, 9 steps): 2.6 h on 32 vCPUs (Intel Xeon).", "VASP, LAK single point with band energies (48 atoms, 8 k-points, bands at 107 k-points): 4.2 h on 16 vCPUs (AMD EPYC).", "Together these used 206 vCPU-hours."]}}